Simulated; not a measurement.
{"formula": "Rb2MnCl6", "space_group": "Fm-3m", "property": "refractive index and optical absorption", "method": {"name": "r²SCAN+U+rVV10 by independent particles, moved to HSE06's gap, without excitons, local fields, phonons or spin–orbit coupling", "program": "dft", "known_error": "We have no test on magnets, and in our tests on 54 other crystals with direct gaps over 1.2 eV, it missed the refractive index measured below the gap by 3% on average."}, "notes": ["In a magnet one shift for all transitions is crude, and those within an ion's own shell, which colour many such crystals, are missing. Its magnetic order, with its orbitals, has less symmetry than the given structure, and so adds to any difference between polarisations. Domains, or warmth, would average that part out.", "The onsets share the error of HSE06's gap. In our tests on 44 magnetic insulators of 3d metals, HSE06 missed the measured gap, mostly an edge of absorption, by 0.7 eV on average, and was usually too wide.", "The remaining notes are on the crystal's structure and ground state.", "In our tests on five chlorides and bromides, the gap in r²SCAN with a U was up to 1.5 eV too narrow.", "r²SCAN+U+rVV10 can choose the wrong magnetic order, or give one to a crystal that really has none."], "caution": "Some of these results are doubtful; see the notes after them.", "structure": {"cell": {"a": 9.758}, "sites": [["Rb", "8c", 0.25, 0.25, 0.25], ["Mn", "4a", 0, 0, 0], ["Cl", "24e", 0.235, 0, 0]], "relaxed_in": "r²SCAN+U+rVV10 (U = 1.7 eV on Mn)", "starting_structure": "a measured one from the Crystallography Open Database"}, "values": {"refractive_index_at_long_wavelengths": 1.98, "electronic_permittivity": 3.93, "refractive_index_at_589_nm": 2.2, "abbe_number": null, "onset_of_direct_absorption_at_1_per_μm_eV": 2.45, "onset_above_band_gap_eV": 0.42, "onset_of_direct_absorption_at_10_per_μm_eV": 2.7, "direct_absorption_at_589_nm_per_μm": 0.014, "efficiency_of_an_ideal_solar_cell_0.5_μm_thick_by_direct_absorption_percent": 12.0}, "ground_state": {"method": "r²SCAN+U+rVV10", "program": "dft", "energy_above_hull_meV_per_atom": 0, "magnetic_order": "antiferromagnetic"}, "notes_on_the_results": {"notes": ["Every transition is moved up by 0.93 eV, which makes the least direct gap 2.06 eV, as in HSE06. The band gap in HSE06 is 2.02 eV, and without phonons nothing is absorbed between the two.", "The transition across r²SCAN+U+rVV10's least direct gap is forbidden or nearly so: its Kane energy 2|p|²/m is under 0.01 eV. The first transition at that point whose mean Kane energy is 1 eV or more lies 2.38 eV higher.", "Direct absorption that is under 1 per μm, but can still matter in a thick piece, begins at the least direct gap of 2.06 eV.", "The polarisations' onsets lie close together: their spread, from where one reaches 1 per μm to where all do, is 0.04 eV.", "Up to 9 eV, the mean ε₂, smoothed, has peaks of 6.0 at 2.9 eV, 8.1 at 4.9 eV and 2.2 at 6.9 eV.", "Light of 589 nm lies above the direct gap, so the index there is the real part of a complex one, which we haven't tested and which can change fast with the wavelength. The mean index rises by 0.4324 from 656 to 486 nm, for an Abbe number of 2.8, which doesn't count, since the crystal absorbs at or near those wavelengths.", "Sunlight (AM1.5G) offers 14.0 mA/cm² above the band gap of 2.02 eV, of which a film 500 nm thick on a mirror, with no reflection at its front, absorbs 7.6. With only the radiative loss of a perfect absorber with that gap, a film's efficiency would be 12.0%.", "The order of its spins splits polarisations that the given structure makes alike, so the spread of the onsets is unsure, and the birefringence may owe something to that order."]}, "run_times": {"this_property": ["HSE06 single point with band energies (18 atoms, 3×3×3 k-mesh, bands at 5 k-points, spin-polarised): 50 s on 16 vCPUs (AMD EPYC).", "r²SCAN+U+rVV10 single point with independent-particle optics, 2 runs (18 atoms, 108 k-points, spin-polarised): 29 s (1 k-point for the optics, 38 empty bands) and 5.2 min (94 empty bands) on 16 vCPUs (AMD EPYC).", "Together these used 1.7 vCPU-hours."]}}